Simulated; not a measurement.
{"formula": "Sr2CeBiO6", "space_group": "P2_1/c", "property": "orbital make-up of the electronic states", "method": {"name": "r²SCAN, with Löwdin's projections of the states", "program": "our DFT code", "known_error": "In our tests on 61 crystals, our DFT code and VASP agreed within 0.05 eV on a centre and 1 point on a share nine times in ten, but another choice of orbitals often changes a share by 10 to 60% of itself, and typically moves a centre by 0.1 eV, or by 0.3 for an early metal's d and 0.7 for a metal's p."}, "notes": ["Our DFT code projects the states on free atoms' orbitals, made orthogonal by Löwdin's method, and our own script averages over energy, so counts and shares are approximate.", "A shell's centre is the mean energy of the middle 80% of its filled states, over all its element's atoms, and its marks are the means around their 10% and 90% points. Its count includes its share of the bonds, so a formally empty shell has one too.", "What a shell has below the lowest energy that is counted, as in the 2s bands of N, O and F, is left out, so its count can be short.", "Energies are from the Fermi level, and states are counted down to −12 eV, or −17 for Bi 6s. A shell may have gaps between its marks, so its centre is a mean and needn't be a level. Weight in a distant band can pull a mark far out, and the centre too.", "Densities of states are of both spins, and are converged to about 5%, except beside narrow peaks and in dips. Those at the Fermi level are averaged over about 0.1 eV, so beside a steep edge they take in its tail.", "The rest of the states lies in shells that aren't named, such as most elements' outer s, or in no orbital, as between the atoms. Most metals' empty p shells aren't projected on, so their neighbours' counts and shares take in part of that weight.", "The empty d shell of Sr is projected on for the shares, and not for the counts.", "The d shells of Sr and Ce are wide enough to take in part of the neighbours' states, so their weight in the filled states and at the Fermi level can be too high.", "These states are calculated without spin–orbit coupling, which would split Bi 6p and Ce 4f.", "The remaining notes are on the crystal's structure and ground state.", "r²SCAN leaves the 4f electron of trivalent Ce at the Fermi level, which can make an insulator a metal. A partly filled 4f shell has several states in r²SCAN, and a calculation can end in one that is up to 0.1 eV per atom above the lowest."], "caution": "The crystal's structure or ground state is in some doubt; see the notes after the results.", "values": {"filled_shells": {"Ce 5d": {"electrons_per_atom": 1.5, "centre_eV": -3.87, "lower_mark_eV": -5.2, "upper_mark_eV": -2.5}, "Ce 4f": {"electrons_per_atom": 0.9, "centre_eV": -2.43, "lower_mark_eV": -3.8, "upper_mark_eV": -0.4}, "Bi 6s": {"electrons_per_atom": 1.5, "centre_eV": -9.11, "lower_mark_eV": -11.6, "upper_mark_eV": -1.0}, "Bi 6p": {"electrons_per_atom": 1.2, "centre_eV": -4.88, "lower_mark_eV": -5.3, "upper_mark_eV": -3.8}, "O 2p": {"electrons_per_atom": 5.0, "centre_eV": -3.07, "lower_mark_eV": -4.8, "upper_mark_eV": -2.1}}, "states_at_the_fermi_level_per_eV_per_atom": 0.41, "mean_states_per_eV_per_atom_in_ranges_from_the_fermi_level": {"−1.5 to 0 eV": 0.067, "−0.3 to 0 eV": 0.3, "0 to 0.3 eV": 0.33, "0 to 1.5 eV": 0.6}, "shares_at_the_fermi_level_percent": {"O 2p": 48, "Ce 4f": 21, "Bi 6s": 21, "Ce 5d": 3, "Sr 4d": 1, "the rest": 6}, "states_at_the_fermi_level_per_eV_per_atom_of_its_element": {"Sr 4d": 0.023, "Ce 5d": 0.13, "Ce 4f": 0.88, "Bi 6s": 0.86, "Bi 6p": 0.005, "O 2p": 0.33}}, "structure": {"cell": {"a": 5.982, "b": 6.157, "c": 10.423, "beta": 124.86}, "sites": [["Sr", "4e", 0.264, 0.0496, 0.7502], ["Ce", "2a", 0, 0, 0], ["Bi", "2d", 0.5, 0, 0.5], ["O", "4e", 0.1452, 0.0418, 0.2505], ["O", "4e", 0.2573, 0.7031, 0.0562], ["O", "4e", 0.3555, 0.2023, 0.0556]], "relaxed_in": "r²SCAN", "starting_structure": "a calculated one from the Materials Project"}, "ground_state": {"method": "r²SCAN", "program": "our DFT code", "energy_above_hull_meV_per_atom": 50, "magnetic_order": "none"}, "notes_on_the_results": {"notes": ["Within 1.5 eV of the Fermi level the density of states, per eV and atom and averaged over about 0.1 eV, is highest (3.02) at +1.40 eV. It stays above half of that from +1.27 to +1.48 eV. Unaveraged, it is under 0.002, as in a gap or a very light band, from about −1.82 to −0.52 eV.", "The remaining notes are on the crystal's structure and ground state.", "Learned potentials relaxed some other structures of this formula and put them higher, and DFT didn't calculate them, so one may still be lower.", "By the formula's charges, its Bi has a partly filled s shell, so in the real crystal those ions may split into two valences and open a gap. In our tests BaBiO₃, SrBiO₃ and BiO₂ were metals with one Bi site, but had gaps in lower forms with two."]}, "run_times": {"this_property": ["Our DFT code, r²SCAN single point with density of states, 2 runs (20 atoms, 144 k-points, 968-point k-mesh for the density of states): 99 s to 2.8 min each on 16 vCPUs (Intel Xeon).", "Of these, the runs added for the analysis of the shells (methods run: r²SCAN) used 44 vCPU-minutes.", "Of these, the runs added for the analysis of the Fermi level (methods run: r²SCAN) used 26 vCPU-minutes.", "A calculation may also rest on runs that weren't added for it."]}}